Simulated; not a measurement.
{"formula": "BiPoCl", "space_group": "P3m1", "property": "band gap", "method": {"name": "HSE06, without phonons or spin–orbit coupling, but for the values that name the coupling", "program": "dft", "known_error": "In our tests on 56 compounds of Tl, Pb or Bi, HSE06 without spin–orbit coupling missed the measured gap by 0.5 eV on average, and was usually too wide."}, "notes": ["The change that spin–orbit coupling makes to the gap is from HSE06 made self-consistent with it.", "In our tests on 16 gaps under 4 eV, HSE06 with the coupling was 0.2 eV narrower than measured on average, and it can be 1 eV narrower in an ionic crystal.", "The remaining notes are on the crystal's structure and ground state.", "Nearly all the compounds of Po from which the hull is built are copies of like elements' compounds, so a missing competing phase is likelier than usual."], "caution": "Some of these results are doubtful; see the notes after them.", "structure": {"cell": {"a": 4.312, "c": 6.252}, "sites": [["Bi", "1a", 0, 0, 0], ["Po", "1b", "1/3", "2/3", 0.2906], ["Cl", "1c", "2/3", "1/3", 0.7259]], "relaxed_in": "r²SCAN+rVV10", "starting_structure": "a guess, made by putting other elements into another crystal's structure, with its cell estimated from like compounds, by learned potentials and a fit to DFT's volumes"}, "values": {"band_gap_eV": 1.34, "gap_type": "direct", "valence_top_at": "A", "conduction_bottom_at": "A", "least_direct_gap_eV": 1.34, "band_gap_with_spin_orbit_eV": 0.0}, "ground_state": {"method": "r²SCAN+rVV10", "program": "dft", "energy_above_hull_meV_per_atom": 0, "band_gap_eV": 1.08, "band_gap_with_spin_orbit_eV": 0.0, "magnetic_order": "none"}, "notes_on_the_results": {"notes": ["With the coupling, any gap is under 0.05 eV."]}, "run_times": {"this_property": ["HSE06 single point with band energies (3 atoms, 240 k-points, bands at 1 k-point): 19 s on 16 vCPUs (AMD EPYC).", "HSE06+SOC single point with band energies (3 atoms, 240 k-points, bands at 3 k-points): 3.1 min on 16 vCPUs (AMD EPYC).", "Together these used 54 vCPU-minutes."]}}